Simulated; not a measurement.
{"material": "amorphous SiO₂/largely crystalline HfO₂ with an oxide layer of 50% Sr and 50% Ta", "family": "dipole layers between amorphous silica and largely crystalline hafnia", "design": {"dopant": "Ta", "codopant": "Sr", "share": 50}, "added_cations_1e14_per_cm2": {"Sr": 3.63, "Ta": 3.63}, "method": "Learned potentials made this structure. NEP89 quenched the two films, and PET-MAD relaxed them, and then, with every mass set to 25 u, melted the middle of the stack at 5000 K, held it at 3200 K for 4.5 ps, cooled it to 1400 K in 9 ps and then to 100 K, and relaxed it. r²SCAN at 500 eV (PAW, Γ point, dipole correction) then relaxed it for up to 12 steps, towards 0.12 eV/Å. Atoms tagged 0 stayed where the potentials put them, and those tagged 2 moved as one body. The undoped stacks' and crystalline oxides' values were calculated beforehand in the DFT code, with the same PAW files. A threshold shift is the vacuum step of a blank, which is the same stack with a layer of HfO₂, less this stack's.", "check_against_measurements": "This method missed its check: for six elements, differences between mean shifts were 0.32 V off, where 0.25 was allowed and predicting no change gives 0.44. That supports a large change's direction, and not its size. The other quantities are unchecked. Measured with Sr alone, in other stacks: the most negative of five caps of unknown dose (Kirsch et al., Applied Physics Letters, 2008), whose shifts were 0.25 to 0.6 V in size (Sivasubramani et al., VLSI Symposium 2007).", "limits": "There is no silicon channel, gate metal or fixed charge, and the layer was put at the interface by hand. The potentials have no explicit long-range electrostatics. PET-MAD's energies favour large dipoles more than r²SCAN's do, so it probably exaggerates differences between layers. The slab's free faces can set its gap. The melt's height is fixed by an assumed volume for each oxide, which the added thickness mostly repeats.", "note": "This is one small glass. Its step scatters from glass to glass by 0.6 to 1.2 V, depending on the layer, so only the mean of many is a prediction. A state's shares are as the DFT code divides it among the atoms, and another division would give other shares.", "zero_of_the_shifts": "The blank only adds HfO₂ to HfO₂, which should shift nothing, yet its vacuum step lies 0.26 ± 0.05 V from that of the stack with no layer, for an unknown cause. So the zero of these shifts is unsure by about that much, and those from the blank were mostly more negative than the measured ones.", "threshold_shift_of_all_cells_V": {"mean": -0.627, "standard_error": 0.074, "cells": 128, "mean_from_the_stack_with_no_layer": -0.362}, "r2SCAN": {"vacuum_step_hafnia_less_silica_eV": -3.047, "slab_gap_eV": 2.172, "highest_filled_state_shares": {"O": 0.95, "Si": 0.03, "Hf": 0.0, "Ta": 0.0, "Sr": 0.02}, "lowest_empty_state_shares": {"O": 0.35, "Si": 0.0, "Hf": 0.1, "Ta": 0.55, "Sr": 0.0}, "threshold_shift_V": 1.652, "largest_force_left_eV_per_angstrom": 0.104, "dopants": {"Sr": {"effective_coordination_number": 4.45, "oxygen_bond_angstrom": 2.419, "share_of_its_oxygens_on_Si": 0.65, "share_of_its_oxygens_on_Hf": 0.35}, "Ta": {"effective_coordination_number": 5.29, "oxygen_bond_angstrom": 1.957, "share_of_its_oxygens_on_Si": 0.33, "share_of_its_oxygens_on_Hf": 0.71}}, "Si_O_Si_bridges": 40, "oxygens_on_one_Si": 16, "O_O_bonds": 0}, "structure_from_the_learned_potentials": {"cell_angstrom": [10.5, 10.5, 29.0], "elements": "O O Si O Si O O O O O Si Si O O O O O O O Si O O Si O O O O O Si O O O O Si O Si O Si O O Si O O O Si O O O Si O Si Si Si Si Si O O O O O O O O O Si Si Si Si O Si O Si O O O Hf O O O O O O O Hf Hf O O O O O Hf Hf O O O O O O Hf Hf O O Hf O Hf O O Hf Hf O Hf Hf O O Hf O Hf O O Hf O O O O O O Hf O Hf O O Hf O O O Hf O Hf Hf O O Hf Hf O O Ta O Sr O O O O Sr O O Ta Ta O Sr O O Sr Ta O O O", "tags": "1110110010000111110001001100101010111010100110110100000000110000011111112122121211122221112122111121111112211221122212222121222211221112112221121111111111111111111111", "positions_angstrom": [[2.659, 9.949, 15.012], [10.316, 4.28, 9.339], [1.336, 0.75, 9.122], [2.556, 7.418, 8.497], [1.732, 3.15, 16.312], [10.44, 0.408, 16.076], [2.048, 0.667, 7.67], [3.734, 3.728, 5.736], [1.324, 9.656, 9.576], [0.396, 8.59, 7.452], [4.088, 7.032, 8.147], [5.14, 9.681, 6.618], [4.251, 5.845, 7.059], [7.4, 3.526, 12.253], [8.788, 1.532, 13.424], [7.901, 5.997, 16.271], [0.414, 7.324, 9.942], [8.772, 5.456, 11.139], [7.866, 5.01, 7.347], [4.957, 4.532, 6.421], [5.914, 10.472, 7.819], [8.347, 10.406, 8.827], [1.022, 4.642, 8.31], [4.654, 8.32, 7.357], [8.338, 1.663, 10.672], [6.393, 9.006, 9.995], [7.579, 8.41, 7.648], [7.849, 2.363, 8.087], [3.458, 0.865, 14.876], [9.134, 9.117, 5.576], [2.536, 1.823, 15.876], [1.551, 3.405, 7.398], [7.016, 4.223, 9.718], [1.189, 8.236, 8.8], [0.84, 7.898, 15.176], [1.064, 6.93, 11.382], [0.323, 7.674, 12.624], [7.139, 3.821, 8.167], [3.776, 4.562, 11.481], [9.204, 5.132, 5.204], [3.338, 5.635, 10.408], [6.347, 9.361, 5.542], [3.873, 10.435, 5.944], [2.284, 5.017, 9.3], [10.173, 7.393, 14.081], [7.524, 7.031, 5.461], [6.234, 5.832, 11.756], [0.826, 5.324, 11.61], [2.306, 0.413, 6.086], [2.102, 1.596, 10.193], [7.704, 5.474, 5.799], [7.001, 9.549, 8.642], [0.225, 5.644, 5.592], [2.143, 3.384, 5.856], [7.676, 8.526, 6.022], [5.615, 3.677, 7.638], [6.231, 4.824, 5.392], [2.024, 1.841, 5.353], [4.567, 6.422, 9.587], [10.341, 1.426, 8.889], [0.423, 7.21, 5.136], [0.58, 5.734, 7.186], [1.295, 9.807, 5.421], [1.266, 4.502, 5.027], [0.193, 8.676, 5.861], [7.266, 4.818, 11.183], [10.084, 4.571, 10.915], [8.75, 1.405, 9.098], [9.978, 5.792, 14.407], [7.211, 7.983, 14.889], [10.021, 3.202, 11.816], [8.588, 2.403, 12.069], [9.203, 6.932, 22.138], [9.29, 5.345, 18.207], [7.453, 9.684, 23.912], [5.706, 8.396, 23.532], [3.881, 0.251, 20.228], [2.207, 4.412, 21.948], [3.679, 6.908, 16.408], [3.957, 2.002, 23.97], [7.208, 8.242, 16.58], [9.22, 2.723, 18.238], [5.714, 5.884, 18.321], [9.209, 3.153, 23.536], [0.454, 0.568, 22.437], [5.711, 4.404, 21.951], [0.459, 2.002, 23.965], [3.939, 3.162, 19.853], [0.544, 0.298, 20.347], [6.075, 3.029, 18.215], [9.204, 8.396, 23.53], [9.088, 9.278, 19.858], [3.95, 9.686, 23.906], [7.454, 7.244, 23.958], [1.865, 0.188, 18.122], [2.606, 4.382, 15.776], [4.042, 5.602, 20.285], [0.489, 8.205, 20.079], [7.455, 5.813, 22.432], [7.503, 1.656, 18.726], [7.408, 0.25, 20.348], [2.264, 5.768, 18.572], [5.547, 9.529, 19.814], [7.519, 3.009, 20.254], [2.165, 9.463, 19.828], [3.952, 7.246, 23.958], [3.955, 4.441, 23.904], [2.298, 4.198, 19.877], [0.335, 1.527, 18.75], [0.45, 9.687, 23.902], [3.953, 5.815, 22.432], [7.602, 6.726, 18.211], [7.265, 8.302, 19.55], [7.459, 2.0, 23.973], [3.955, 0.568, 22.444], [0.456, 4.443, 23.899], [3.995, 6.923, 18.459], [5.709, 9.654, 21.953], [2.206, 6.934, 22.134], [5.709, 3.15, 23.538], [2.208, 1.682, 22.15], [5.03, 8.753, 17.817], [5.704, 6.928, 22.142], [5.968, 0.364, 18.33], [2.202, 9.658, 21.948], [9.207, 4.407, 21.948], [2.208, 3.154, 23.534], [5.708, 1.679, 22.156], [1.33, 9.592, 16.378], [0.567, 5.897, 16.735], [9.206, 1.682, 22.152], [7.456, 0.565, 22.445], [7.565, 5.577, 20.13], [8.769, 8.131, 14.348], [1.778, 8.161, 17.934], [2.204, 8.398, 23.527], [0.5, 3.017, 20.13], [5.738, 4.268, 19.775], [0.454, 5.817, 22.426], [7.459, 4.44, 23.906], [9.199, 9.657, 21.951], [9.187, 4.109, 19.884], [9.024, 1.672, 15.378], [0.455, 7.247, 23.954], [3.72, 1.587, 13.522], [0.464, 6.746, 18.643], [9.409, 7.868, 18.245], [5.431, 8.028, 11.742], [2.827, 6.195, 13.842], [7.556, 0.808, 16.479], [1.744, 3.03, 17.951], [9.224, 0.231, 18.559], [5.093, 4.92, 13.608], [0.35, 5.596, 20.23], [6.472, 9.469, 14.666], [9.37, 4.949, 16.048], [6.131, 9.93, 16.527], [8.273, 3.505, 15.531], [3.986, 1.687, 18.045], [3.832, 8.244, 19.972], [0.201, 3.176, 15.769], [2.25, 2.798, 12.024], [2.234, 6.283, 15.512], [4.742, 0.58, 15.881], [2.686, 6.991, 11.21], [6.284, 6.942, 14.175]]}, "structure_after_r2SCAN": {"cell_angstrom": [10.5, 10.5, 29.0], "elements": "O O Si O Si O O O O O Si Si O O O O O O O Si O O Si O O O O O Si O O O O Si O Si O Si O O Si O O O Si O O O Si O Si Si Si Si Si O O O O O O O O O Si Si Si Si O Si O Si O O O Hf O O O O O O O Hf Hf O O O O O Hf Hf O O O O O O Hf Hf O O Hf O Hf O O Hf Hf O Hf Hf O O Hf O Hf O O Hf O O O O O O Hf O Hf O O Hf O O O Hf O Hf Hf O O Hf Hf O O Ta O Sr O O O O Sr O O Ta Ta O Sr O O Sr Ta O O O", "tags": "1110110010000111110001001100101010111010100110110100000000110000011111112122121211122221112122111121111112211221122212222121222211221112112221121111111111111111111111", "positions_angstrom": [[2.689, 10.358, 14.832], [10.318, 4.318, 9.357], [1.346, 0.734, 9.125], [2.556, 7.418, 8.497], [1.803, 3.512, 16.221], [10.519, 0.76, 16.042], [2.048, 0.667, 7.67], [3.734, 3.728, 5.736], [1.329, 9.642, 9.59], [0.396, 8.59, 7.452], [4.088, 7.032, 8.147], [5.14, 9.681, 6.618], [4.251, 5.845, 7.059], [7.385, 3.608, 12.225], [8.791, 1.664, 13.413], [7.956, 6.303, 16.19], [0.375, 7.32, 9.898], [8.74, 5.557, 11.116], [7.866, 5.01, 7.347], [4.957, 4.532, 6.421], [5.914, 10.472, 7.819], [8.342, 10.41, 8.856], [1.022, 4.642, 8.31], [4.654, 8.32, 7.357], [8.341, 1.7, 10.672], [6.393, 8.996, 9.988], [7.579, 8.41, 7.648], [7.849, 2.363, 8.087], [3.534, 1.258, 14.786], [9.134, 9.117, 5.576], [2.613, 2.177, 15.825], [1.551, 3.405, 7.398], [7.013, 4.256, 9.711], [1.189, 8.236, 8.8], [0.849, 8.259, 15.065], [1.044, 7.021, 11.344], [0.334, 7.886, 12.528], [7.139, 3.821, 8.167], [3.747, 4.682, 11.526], [9.204, 5.132, 5.204], [3.317, 5.701, 10.401], [6.347, 9.361, 5.542], [3.873, 10.435, 5.944], [2.269, 5.007, 9.335], [10.186, 7.69, 13.99], [7.524, 7.031, 5.461], [6.209, 5.903, 11.75], [0.777, 5.435, 11.656], [2.306, 0.413, 6.086], [2.142, 1.542, 10.201], [7.704, 5.474, 5.799], [7.001, 9.549, 8.642], [0.225, 5.644, 5.592], [2.143, 3.384, 5.856], [7.676, 8.526, 6.022], [5.615, 3.677, 7.638], [6.231, 4.824, 5.392], [2.024, 1.841, 5.353], [4.566, 6.441, 9.59], [10.352, 1.423, 8.917], [0.423, 7.21, 5.136], [0.58, 5.734, 7.186], [1.295, 9.807, 5.421], [1.266, 4.502, 5.027], [0.193, 8.676, 5.861], [7.242, 4.902, 11.154], [10.057, 4.681, 10.91], [8.754, 1.409, 9.098], [10.032, 6.091, 14.342], [7.205, 8.227, 14.8], [9.998, 3.307, 11.805], [8.573, 2.498, 12.03], [9.261, 7.265, 22.019], [9.355, 5.67, 18.111], [7.511, 10.018, 23.792], [5.764, 8.729, 23.413], [3.94, 0.586, 20.121], [2.266, 4.745, 21.829], [3.733, 7.285, 16.301], [4.015, 2.335, 23.851], [7.245, 8.539, 16.494], [9.273, 3.05, 18.122], [5.769, 6.207, 18.211], [9.268, 3.487, 23.417], [0.513, 0.901, 22.318], [5.769, 4.737, 21.832], [0.517, 2.335, 23.846], [3.993, 3.506, 19.748], [0.613, 0.643, 20.228], [6.128, 3.364, 18.104], [9.262, 8.73, 23.411], [9.138, 9.606, 19.746], [4.009, 10.02, 23.787], [7.513, 7.578, 23.839], [1.942, 0.522, 18.009], [2.659, 4.748, 15.676], [4.101, 5.935, 20.172], [0.553, 8.542, 19.972], [7.513, 6.146, 22.313], [7.551, 1.982, 18.616], [7.468, 0.581, 20.239], [2.324, 6.115, 18.47], [5.599, 9.855, 19.701], [7.575, 3.336, 20.144], [2.218, 9.794, 19.709], [4.01, 7.58, 23.839], [4.013, 4.775, 23.785], [2.349, 4.535, 19.753], [0.4, 1.85, 18.615], [0.509, 10.021, 23.783], [4.012, 6.148, 22.313], [7.655, 7.052, 18.104], [7.309, 8.634, 19.444], [7.517, 2.333, 23.854], [4.014, 0.901, 22.325], [0.515, 4.776, 23.78], [4.061, 7.258, 18.332], [5.767, 9.988, 21.834], [2.264, 7.268, 22.015], [5.768, 3.484, 23.419], [2.266, 2.016, 22.031], [5.068, 9.094, 17.72], [5.763, 7.262, 22.022], [6.023, 0.688, 18.232], [2.261, 9.991, 21.829], [9.266, 4.74, 21.829], [2.266, 3.487, 23.415], [5.766, 2.012, 22.038], [1.407, 9.943, 16.237], [0.608, 6.251, 16.638], [9.264, 2.016, 22.033], [7.515, 0.899, 22.326], [7.622, 5.905, 20.025], [8.766, 8.396, 14.253], [1.806, 8.505, 17.8], [2.262, 8.732, 23.408], [0.551, 3.341, 20.016], [5.793, 4.602, 19.657], [0.512, 6.15, 22.307], [7.518, 4.774, 23.787], [9.257, 9.991, 21.832], [9.248, 4.427, 19.769], [9.074, 1.985, 15.306], [0.514, 7.58, 23.835], [3.848, 2.094, 13.51], [0.52, 7.08, 18.522], [9.446, 8.193, 18.16], [5.335, 8.092, 11.703], [2.876, 6.578, 13.759], [7.609, 1.111, 16.39], [1.82, 3.393, 17.863], [9.284, 0.558, 18.464], [5.076, 4.988, 13.572], [0.407, 5.93, 20.118], [6.472, 9.722, 14.578], [9.422, 5.251, 15.963], [6.183, 10.239, 16.414], [8.323, 3.808, 15.436], [4.048, 2.011, 17.957], [3.873, 8.572, 19.854], [0.269, 3.501, 15.702], [2.225, 2.921, 11.891], [2.283, 6.652, 15.412], [4.796, 0.904, 15.792], [2.655, 7.073, 11.152], [6.267, 7.16, 14.146]]}, "run_times": ["melt and quench of 2 cells with the learned potential PET-MAD, 64 runs (166 atoms): 3,141 to 6,192 s each on 4 vCPUs (AMD EPYC).", "r²SCAN relaxation, 128 runs (166 atoms): 117 to 1,399 s each on 16 vCPUs (AMD EPYC, Intel Xeon).", "HSE06 single point, 4 runs (166 atoms): 472 to 750 s each on 16 vCPUs (AMD EPYC, Intel Xeon)."]}